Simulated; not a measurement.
{"formula": "IrF4", "space_group": "P2_1/c", "property": "one free layer's structure and bands, and the energy to peel it off the crystal", "method": {"name": "r²SCAN+rVV10, with HSE06 for the gap that is marked so", "program": "The DFT code, and the DFT code for the layer's spin–orbit coupling, in r²SCAN's locally collinear form", "known_error": "Layers with moments or a Hubbard U are all but untested against measurement, and in our tests of r²SCAN+rVV10 on others its exfoliation energies lay within the wide scatter of measurements for three crystals and 35% under the one measurement for a fourth, the gaps of 11 monolayers were on average a fifth narrower than tunnelling spectra give on a substrate (which itself narrows them), and the ionisation energies of three dichalcogenides were within 0.15 eV of the usual values on a substrate, so that with the narrow gaps their affinities came out 0.4 to 0.6 eV too large, while wide-gap BN's ionisation energy was 1.5 eV too small. Those tests were all without HSE06."}, "notes": ["X lies along the layer's a, and Y along its b.", "The layer's other figures leave out spin–orbit coupling.", "The free layer keeps the order of spins that it has within the crystal, though the crystal as a whole is antiferromagnetic, and no other was tried.", "The shortest contact between the crystal's layers is F–F.", "The layer was relaxed with about 14 Å of vacuum between its images, keeping its symmetry, and wasn't tested for distortions or unstable vibrations. Its cell is converged to about 0.3% by its stress, with any steps made between relaxations in fixed cells.", "The space group and the ground state are the bulk crystal's, as are the sizes of the errors in the later notes, though their warnings about the method hold for the layer too.", "The remaining notes are on the crystal's structure and ground state.", "Without a U, the gap in r²SCAN+rVV10 of a compound with moments on an open d shell can be several times too narrow.", "The magnetic orders were compared without spin–orbit coupling, which is strong on Ir, and can change which is lowest.", "r²SCAN+rVV10 can choose the wrong magnetic order, or give one to a crystal that really has none."], "caution": "Some of these results are doubtful; see the notes after them.", "values": {"exfoliation_energy_meV_per_Å2": 22.8, "exfoliation_energy_meV_per_atom": 59, "layer_band_gap_eV": 0.5, "layer_gap_is_direct": null, "layer_least_direct_gap_within_one_spin_eV": 0.51, "layer_least_direct_gap_at": "a point 0.7 of the way from Γ to X", "layer_band_gap_hse06_eV": 2.02, "layer_band_gap_with_spin_orbit_eV": 0.61, "layer_ionisation_energy_eV": 8.23, "layer_electron_affinity_eV": 7.73, "layer_magnetic_order": "ferromagnetic", "layer_net_moment_μB_per_formula_unit": 1.0, "layer_thickness_between_outermost_nuclei_Å": 3.27, "layer_strain_when_freed_percent": {"least": -2.1, "greatest": 1.2}, "layer_spacing_in_the_crystal_Å": 4.62, "shortest_contact_between_layers_Å": 2.76}, "structure": {"free_layer": {"layer_group_in_its_standard_setting": "p2_1/b11", "cell": {"a": 4.936, "b": 5.212, "gamma": 90.0}, "columns": ["element", "x", "y", "height_Å", "moment_within_its_sphere_μB"], "atoms": [["Ir", 0.0, 0.0, 0.0, 0.44], ["Ir", 0.5, 0.5, 0.0, 0.44], ["F", 0.1634, 0.9128, -1.635, 0.14], ["F", 0.3366, 0.4128, -1.635, 0.14], ["F", 0.6705, 0.8254, -0.657, 0.02], ["F", 0.8295, 0.3254, -0.657, 0.02], ["F", 0.1705, 0.6746, 0.657, 0.02], ["F", 0.3295, 0.1746, 0.657, 0.02], ["F", 0.6634, 0.5872, 1.635, 0.14], ["F", 0.8366, 0.0872, 1.635, 0.14]], "relaxed_in": "r²SCAN+rVV10"}, "bulk_crystal": {"cell": {"a": 5.265, "b": 4.879, "c": 5.326, "beta": 118.68}, "sites": [["Ir", "2a", 0, 0, 0], ["F", "4e", 0.1338, 0.1695, 0.3856], ["F", "4e", 0.3559, 0.6712, 0.5975]], "relaxed_in": "r²SCAN+rVV10", "starting_structure": "a calculated one from the Open Quantum Materials Database"}}, "ground_state": {"method": "r²SCAN+rVV10", "program": "dft", "energy_above_hull_meV_per_atom": 32, "magnetic_order": "antiferromagnetic"}, "notes_on_the_results": {"notes": ["The layer's gap comes out indirect, with its valence top at a point 0.6 of the way from Γ to X and its conduction bottom at X, but by under 0.1 eV, too little for the method to settle.", "In HSE06, by the DFT code, at the same positions and without spin–orbit coupling, the layer's gap is 2.02 eV. The crystal's gap in HSE06 is 2.05 eV.", "In the DFT code's r²SCAN+rVV10, the layer's gap is 0.61 eV with spin–orbit coupling and 0.52 eV without. The run with the coupling was started with the spins along the layer's normal.", "With the coupling, single spins ended up to 68° from their starting order and axis, so its changes include that.", "With spin–orbit coupling, Ir's spin density can point many ways within each atom, and r²SCAN has no unique form for that. The run with it takes the locally collinear form, which follows the spin's direction at each point. The gap and Ir's spin can depend strongly on that choice, and on the code. The projected form, which is the DFT code's default and takes only the spin along one axis, tends to give narrower gaps, and the multicollinear form wider ones. None is known to be the most accurate.", "The crystal's gap with spin–orbit coupling isn't given, since this calculation's run of it took the projected form.", "The remaining notes are on the crystal's structure and ground state.", "Another structure of this formula, one from the Materials Project in space group Fdd2, lies 32 meV per atom below the crystal."]}, "run_times": {"this_property": ["r²SCAN+rVV10 single point, 10 runs (spin-polarised): from 9 s (10 atoms, 42 k-points, cell with vacuum) to 37 s (20 atoms, 168 k-points) on 16 vCPUs (AMD EPYC), summing to 3.8 min.", "r²SCAN+rVV10 relaxation in a fixed cell, 5 runs (10 atoms, 42 k-points, spin-polarised, cell with vacuum): from 11 s (4 steps) to 16 s (5 steps) on 16 vCPUs (AMD EPYC), summing to 69 s.", "r²SCAN+rVV10 single point with band energies, 4 runs (10 atoms, 42 k-points, spin-polarised, cell with vacuum): from 12 s (bands at 23 k-points) to 19 s (bands at 93 k-points) on 16 vCPUs (AMD EPYC), summing to 62 s.", "HSE06 single point with band energies, 2 runs (spin-polarised): 54 s (10 atoms, 18 k-points, bands at 4 k-points, cell with vacuum) and 56 s (20 atoms, 32 k-points, bands at 5 k-points) on 16 vCPUs (AMD EPYC).", "r²SCAN+rVV10 single point with band energies (10 atoms, 32 k-points, bands at 22 k-points, spin-polarised, cell with vacuum): 23 s on 16 vCPUs (Intel Xeon).", "r²SCAN+rVV10+SOC single point with band energies (10 atoms, 32 k-points, bands at 22 k-points, with a search for the band edges over many further k-points, cell with vacuum): 2.8 min on 16 vCPUs (Intel Xeon).", "Together these used 2.9 vCPU-hours."]}}